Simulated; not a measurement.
{"formula": "Sr3Ca3Au4", "space_group": "Amm2", "property": "surface energy and work function", "of": {"face": "(0 1 0)", "terminations": ["Sr, with SrCaAu2 at 1.88 Å beneath it as cut", "Au, with 2 Ca at 1.39 Å beneath it as cut"]}, "method": {"name": "r²SCAN on a slab", "program": "dft", "known_error": "In our r²SCAN tests, work functions were 0.2 eV too low on average and up to 0.7 (37 faces of 16 crystals), and five elements' mean surface energies within 21% of measurement; compounds' are untested."}, "notes": ["The surface stress is rough: in our test on one face of a metal, it went from 0.8 to 1.9 N/m with the mesh and the thickness.", "The cut isn't flat, but goes round some atoms.", "The cut breaks 11.6 Sr–Ca (3.78 to 3.82 Å), 7.8 Ca–Au (3.11 to 3.25 Å), 7.8 Sr–Au (3.27 to 3.29 Å), 3.9 Ca–Ca (3.74 Å) and 1.9 Au–Au (2.98 Å) bonds per nm², for the two new faces together.", "The slab's two sides differ, so its energy and stress are their means, and any pair of numbers is in the order of the terminations.", "The slab is bare and stoichiometric. A learned potential (PET-OMat) chose its cut and starting positions, from which r²SCAN relaxed it, with its middle held. A reconstruction may have been missed, and no other thickness was tried.", "The values leave out spin–orbit coupling."], "structure": {"cell": {"a": 4.45, "b": 11.527, "c": 11.587}, "sites": [["Sr", "2a", 0, 0, 0], ["Sr", "4d", 0, 0.1635, 0.3409], ["Ca", "2a", 0, 0, 0.6755], ["Ca", "4e", 0.5, 0.2467, 0.5915], ["Au", "2b", 0.5, 0, 0.2054], ["Au", "2b", 0.5, 0, 0.4827], ["Au", "4e", 0.5, 0.1292, 0.835]], "relaxed_in": "r²SCAN", "starting_structure": "a calculated one from the Alexandria database", "slab": {"atoms": 30, "thickness_A": 17.3, "surface_cell": {"a": 4.45, "b": 11.59, "gamma": 90.0}}}, "values": {"mean_surface_energy_J_per_m2": 0.67, "work_function_eV": [2.64, 3.01], "mean_tensile_surface_stress_averaged_over_directions_N_per_m": 0.8, "outer_atoms_move_out_from_slab_middle_A": [{"Sr": -0.11}, {"Au": -0.38}]}, "ground_state": {"method": "r²SCAN", "program": "dft", "energy_above_hull_meV_per_atom": 23, "magnetic_order": "none"}, "notes_on_the_results": {"notes": ["Another cut of this face gives 0.65 J/m²."]}, "run_times": {"this_property": ["The learned potential PET-OMat, first guess at the structure, which DFT may not use (10 atoms): 8 s on 4 vCPUs (AMD EPYC).", "The learned potential PET-OMat, screening and relaxations of candidate slabs, 3 runs (at most 112 atoms): from 52 s (1 face) to 2.7 min (13 faces) on 16 vCPUs, summing to 4.5 min.", "r²SCAN relaxation in a fixed cell, 6 runs (cell with vacuum): from 66 s (20 atoms, 45 k-points, 4 steps) to 3.2 min (40 atoms, 27 k-points, 5 steps) on 16 vCPUs (Intel Xeon), summing to 12 min.", "r²SCAN single point, 10 runs: from 24 s (10 atoms, 728 k-points) to 3.6 min (40 atoms, 52 k-points, cell with vacuum) on 16 vCPUs, summing to 20 min.", "Together these used 9.9 vCPU-hours.", "These runs were for 6 cuts of its faces together."]}}